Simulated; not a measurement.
{"subject": "Segregation of S in place of Ir to the coincidence interface of IrAl(110) with O-terminated α-quartz SiO2(0001)", "series": ["Guests in place of Ir at the coincidence interface of IrAl(110) with O-terminated α-quartz SiO2(0001), in which the guest changes", "S in place of Ir at the interfaces of IrAl (CsCl type), in which the other material or the faces that meet changes"], "method": "Plane-wave PAW r²SCAN, at a cutoff of 570 eV, with no spin–orbit coupling, zero-point energy or entropy. The periodic cell has 228 sites and one guest for every 1.27 nm² of the interface, 8.5 Å from its images. Its size is fixed, and its second interface, whose atoms are held, is 12.9 Å away across the IrAl. The learned potential PET-MAD proposed forms at the interface from 61 starts. r²SCAN relaxed 7 of those forms, mostly the likeliest to be lowest. The perfect crystal, in a cell of 128 sites, was searched likewise. Throughout, the perfect crystal included, the guest replaces one Ir atom. It may prefer another sort of site, which isn't compared here. A guest beside a vacancy wasn't tried, and a large one may lie lower there. Nor was it tried on the sites of the SiO2 or inside that, where it may lie lower. Relaxations ran to 0.015 eV/Å, looser than the program's default, on 3 k-points with a Gaussian smearing of 0.25 eV. Each energy is a single point on 19 k-points, at a smearing of 0.15 eV, with a search for lower electronic states, extrapolated to no smearing. In those the program solves a few k-points and interpolates to the rest, which isn't its default, and the search's trials take a coarser mesh. The other cells' meshes are about as dense. The other methods are such single points on r²SCAN's lowest structures, scaled to their own volume of IrAl: PBEsol (510 eV, lengths × 0.9984) and RPBE (510 eV, lengths × 1.0128). Neighbours are an element's atoms up to 1.25 times as far as its nearest. A segregation energy is a form's energy less that of the guest's lowest form in the perfect crystal, so a negative one means that the interface binds it. The perfect crystal's lowest form was also relaxed in r²SCAN in a cell of 432 sites. That changes its lowest energy by -0.23 eV in r²SCAN, and the segregation energies count from there. PBEsol and RPBE take r²SCAN's change. Whether the guest would dissolve or precipitate isn't tested.", "known_errors": "In our tests on 6 cases at interfaces, twice the area moved the lowest segregation energy by 0.04 eV on average (8% of the mean size, and at most 0.11 eV), and the change in the work of separation by 0.07 eV on average (8% of the mean size, and at most 0.18 eV). Harder searches on other potentials found a form over 0.05 eV lower, in the bulk or at the interface, in none of 20 random cases, and on the faces in 4 of 20. None of those tests had a compound wire or SiO2. Perfect IrAl is barely stable against vacancies, and in r²SCAN slightly unstable. ", "lab_check": "Too few measurements could be compared to pass or fail our segregation energies at interfaces. Against the only one, a loosely measured enthalpy at Al's interface with Al₂O₃, r²SCAN bound the guest too weakly, by 57% of the measured size.", "clean_interface": {"method": "r²SCAN", "surface_cells_of_wire_and_partner": [10, 6], "angle_between_their_shortest_lattice_vectors_deg": 0.0, "wire_strain_percent": 0, "partner_principal_strains_percent": [1.4, -0.6], "wire_thickness_A": 12.9, "partner_thickness_A": 11.5, "wire_atoms_in_a_full_layer": 20, "wire_atoms_added_at_the_interface": 6, "wires_outer_layers": [{"atoms": 6, "spacing_from_the_partners_first_layer_A": 0.51}, {"atoms": 20, "spacing_from_the_partners_first_layer_A": 2.4}], "pairs_across_the_interface": {"Al-O": {"shortest_A": 1.7, "within_2.24_A": {"pairs_per_nm2": 14.2, "mean_A": 1.84}}, "Al-Si": {"shortest_A": 3.0}, "Ir-O": {"shortest_A": 3.05}, "Ir-Si": {"shortest_A": 4.02}}, "work_of_separation_J_m2": 6.38, "parted_face": "The faces keep the interface's own arrangement or number of atoms, so they aren't both perfect.", "work_of_adhesion_against_a_perfect_face_J_m2": 5.23, "work_of_parting_one_layer_within_the_wire_J_m2": 3.75, "bonds_that_the_partners_bare_face_formed_A": {"O-O": [1.61, 1.61, 1.61, 1.61, 1.62, 1.62]}, "partner": "Every layer of it has distorted, by 0.19 to 1.0 Å.", "found_by": "learned potentials' searches over translations and the number of the wire's formula units, with the lowest forms relaxed in r²SCAN. The orientation and termination were chosen, and the interface was kept sharp.", "antisites": "The clean interface already has Ir on sites of the crystal's Al (1.3 to 1.4 Å from the plane). Sites here are named by their atoms in the clean cell. So a guest or vacancy in such an atom's place is really on the other sublattice, and its binding includes that antisite's removal, while the other element in its place restores the crystal's order."}, "doubts": ["Some of these results are doubtful; see the notes after them."], "in_the_perfect_crystal": [{"form": "in place of Ir", "r²SCAN": {"site_without_the_guest": {"neighbours": "8 Al at a mean 2.59 Å and 6 Ir at a mean 2.99 Å", "Voronoi_volume_A3": 13.4}, "guest_off_that_site_A": 0.62, "guest_to_neighbours_A": {"Al": [2.34, 2.35, 2.36, 2.36, 2.9, 2.91, 2.91, 2.92], "Ir": [2.46]}, "guest_Voronoi_volume_A3": 13.2, "largest_move_of_the_host_A": 0.08, "guest_Bader_charge_e": -1.55, "guest_Hirshfeld_moment_muB": 0.0}, "PBEsol": {"guest_Hirshfeld_moment_muB": 0.0}, "RPBE": {"guest_Hirshfeld_moment_muB": 0.0}}], "at_the_interface": [{"form": "in place of Ir, 0.8 Å from the plane (the roomiest site)", "such_places_per_nm2": 0.79, "r²SCAN": {"site_without_the_guest": {"neighbours": "6 Ir at a mean 2.70 Å, 5 Al at a mean 2.92 Å and 4 O at a mean 3.81 Å", "Voronoi_volume_A3": 17.8}, "guest_off_that_site_A": 1.03, "guest_to_neighbours_A": {"Ir": [2.32, 2.33], "Al": [2.41], "O": [2.99, 3.71]}, "guest_Voronoi_volume_A3": 21.9, "largest_move_of_the_host_A": 0.78, "guest_Bader_charge_e": -0.7, "guest_Hirshfeld_moment_muB": 0.0, "segregation_energy_eV": -4.76}, "PBEsol": {"guest_Hirshfeld_moment_muB": 0.0}, "RPBE": {"guest_Hirshfeld_moment_muB": 0.0}}, {"form": "off its site, 0.3 Å from the plane, with one Ir site left empty 1.8 Å away", "such_places_per_nm2": 0.79, "r²SCAN": {"site_without_the_guest": {"neighbours": "6 Al at a mean 2.61 Å, 5 Ir at a mean 2.92 Å and 3 O at a mean 3.74 Å", "Voronoi_volume_A3": 16.1}, "guest_off_that_site_A": 1.78, "guest_to_neighbours_A": {"Ir": [2.16, 2.31], "Al": [2.63, 3.25]}, "guest_Voronoi_volume_A3": 20.7, "largest_move_of_the_host_A": 0.64, "guest_Bader_charge_e": -0.48, "guest_Hirshfeld_moment_muB": 0.02, "segregation_energy_eV": -4.05}}, {"form": "off its site, on the plane, with one Ir site (the tightest) left empty 2.2 Å away", "such_places_per_nm2": 0.79, "r²SCAN": {"site_without_the_guest": {"neighbours": "6 Al at a mean 2.53 Å, 5 Ir at a mean 2.91 Å and 3 O at a mean 3.62 Å", "Voronoi_volume_A3": 14.4}, "guest_off_that_site_A": 2.19, "guest_to_neighbours_A": {"Al": [2.24, 2.42, 2.78], "Ir": [2.38], "O": [3.01, 3.02, 3.15, 3.17, 3.28, 3.62]}, "guest_Voronoi_volume_A3": 18.4, "largest_move_of_the_host_A": 0.31, "guest_Bader_charge_e": -1.27, "guest_Hirshfeld_moment_muB": 0.0, "segregation_energy_eV": -3.98}}, {"form": "off its site, 0.2 Å from the plane, with one Ir site left empty 1.5 Å away", "such_places_per_nm2": 0.79, "r²SCAN": {"site_without_the_guest": {"neighbours": "7 Ir at a mean 2.74 Å, 5 Al at a mean 3.06 Å and 3 O at a mean 3.69 Å", "Voronoi_volume_A3": 17.7}, "guest_off_that_site_A": 1.52, "guest_to_neighbours_A": {"Ir": [2.29, 2.32], "Al": [2.65, 3.17, 3.25, 3.28], "O": [3.09, 3.23, 3.24, 3.42, 3.52, 3.73, 3.76]}, "guest_Voronoi_volume_A3": 20.6, "largest_move_of_the_host_A": 0.27, "guest_Bader_charge_e": -0.54, "guest_Hirshfeld_moment_muB": 0.1, "segregation_energy_eV": -3.89}}, {"form": "off its site, 0.2 Å from the plane, with one Ir site left empty 2.1 Å away", "such_places_per_nm2": 0.79, "r²SCAN": {"site_without_the_guest": {"neighbours": "5 Al at a mean 2.58 Å, 6 Ir at a mean 2.87 Å and 3 O at a mean 3.58 Å", "Voronoi_volume_A3": 15.1}, "guest_off_that_site_A": 2.12, "guest_to_neighbours_A": {"Ir": [2.18, 2.27], "Al": [2.54, 3.14], "O": [2.9, 3.0, 3.07, 3.34, 3.42]}, "guest_Voronoi_volume_A3": 18.8, "largest_move_of_the_host_A": 0.28, "guest_Bader_charge_e": -0.56, "guest_Hirshfeld_moment_muB": 0.0, "segregation_energy_eV": -3.77}}, {"form": "off its site, 1.3 Å from the plane, with one Ir site left empty 1.8 Å away", "such_places_per_nm2": 0.79, "r²SCAN": {"site_without_the_guest": {"neighbours": "5 Al at a mean 2.59 Å, 6 Ir at a mean 2.89 Å and 4 O at a mean 3.91 Å", "Voronoi_volume_A3": 15.2}, "guest_off_that_site_A": 1.78, "guest_to_neighbours_A": {"Al": [2.3, 2.34], "Ir": [2.32, 2.34], "O": [3.03, 3.23, 3.24]}, "guest_Voronoi_volume_A3": 16.9, "largest_move_of_the_host_A": 0.6, "guest_Bader_charge_e": -1.04, "guest_Hirshfeld_moment_muB": 0.0, "segregation_energy_eV": -3.71}}], "lowest_form": {"segregation_energy_eV": {"r²SCAN": -4.76, "PBEsol": -4.04, "RPBE": -4.01}, "agreement": "The methods agree on the sign. In r²SCAN, PBEsol and RPBE the interface binds the guest. They span 0.75 eV, or 16% of the largest."}, "cohesion": {"method": "The cell is parted between its two materials by 13 Å of vacuum, with a dipole correction, and relaxed. The change in the work of separation is the guest's energy on the faces less that in its lowest form at the interface (Rice and Wang's measure), so a positive one strengthens it and a negative one embrittles it. This is ideal brittle parting, with no plasticity, and it matters only as far as the guest gathers there. r²SCAN relaxed 6 of the potential's forms on the faces. The two materials stay joined at the cell's second interface.", "lab_check": "This sort missed its lab check, of the sign of a guest's effect on adhesion. With the guest in the lowest form that counted on either face, r²SCAN (in some cases r²SCAN+rVV10) had the right sign in 12 of 13 cases where it lowers a measured adhesion, and in 6 of 11 where it raises one (3 of 11 before we found values on oxides' faces unsound, and stopped counting them). With the guest kept on the wire's face those were 9 of 13 and 9 of 11. Most of the measurements are loose, and a bare face can be far more reactive than a real one.", "doubts": ["The bare oxygen-rich face is far more reactive than a real one, and the lowest way of pairing its oxygens wasn't searched for.", "Some of these results are doubtful; see the notes after them."], "with_the_guest_on_the_face_of_the_wire": {"form": "in place of Ir, in the outermost plane of the face of IrAl", "r²SCAN": {"site_without_the_guest": {"neighbours": "3 Al at a mean 2.39 Å and 2 Ir at a mean 2.86 Å"}, "guest_off_that_site_A": 0.94, "guest_to_neighbours_A": {"Al": [2.22, 2.42], "Ir": [2.58]}, "largest_move_of_the_host_A": 0.54, "guest_Bader_charge_e": -1.29, "guest_Hirshfeld_moment_muB": 0.0, "change_in_work_function_eV": 0.01}, "PBEsol": {"guest_Hirshfeld_moment_muB": 0.0}, "RPBE": {"guest_Hirshfeld_moment_muB": 0.0}}, "with_the_guest_on_the_face_of_the_other_material": "No value is given. That parting may be the easier one.", "notes_on_the_results": {"doubts": ["Relaxed again without the guest, the host of the form on the IrAl ends in another form, 0.50 eV below the clean parted cell in r²SCAN. The guest's energies there count from that host. If it takes that form only once the guest has gone, they're too high by as much.", "In r²SCAN, on the faces, the cell without the guest is magnetic, which may be an artefact.", "The clean IrAl parts more easily within itself, so this isn't where the joint would break, and its own atoms may also gain by staying on the other face.", "So its faces are metastable, and the value of a guest that disturbs them is unsure by up to about 1.8 eV."]}}, "structure": {"about": "The lowest form at the interface, relaxed in r²SCAN, in Å, from the guest outwards. The interface is normal to z.", "cell": [[0.0, 8.467, 0.0], [-14.968, 0.0, 0.0], [-0.551, -0.964, 24.381]], "atoms": "S 0.00 0.00 0.00; Ir -0.66 -2.05 -0.87; Ir -0.68 2.03 -0.91; Al -2.41 0.06 0.07; O -2.26 0.79 1.79; Ir -0.62 -0.03 -2.96; Al 1.86 -2.42 1.29; Ir 2.35 2.16 -0.90; Ir 2.40 -2.19 -0.96; Al 0.86 2.07 -2.91; Al 0.83 -2.14 -2.89; Al -2.05 2.70 1.50; O 2.13 -1.47 2.66; Ir 2.39 -0.05 -2.97; Al 3.80 -0.16 -0.38; Si -2.34 -0.23 3.11; O -0.71 2.82 2.60; O 3.66 0.40 1.54; O -0.99 -0.67 3.94; Al -2.15 -2.13 -2.87; Al -2.18 2.09 -2.89; O -2.98 -1.58 2.53; Al 0.69 4.17 -0.36; Si 3.03 -0.19 2.96; Ir -3.69 -1.94 -0.85; Ir -3.74 1.96 -0.82; O 2.16 1.00 3.61; O 1.03 -3.97 1.59; Al -3.11 -2.92 1.40; Ir -3.65 -0.02 -2.94; Al 4.17 2.07 1.15; Ir -2.26 4.21 -0.53; O -0.39 -3.20 3.62; Si 0.32 3.96 3.00; Al 0.86 -0.04 -5.00; Ir -0.65 4.21 -2.89; Si -0.49 -2.02 4.71; Al 3.82 2.07 -2.93; O -3.19 0.70 4.12; Al 3.87 -2.15 -2.98; Al -5.40 -0.13 -0.13; Al -2.15 -0.03 -4.96; Ir -0.65 2.08 -5.03; Ir -0.65 -2.16 -5.03; O 1.47 3.46 4.03; Si 2.03 2.13 4.76; Ir 2.33 4.20 -3.01; O -3.14 4.05 2.44; Al 3.82 4.24 -0.83; O 0.93 -1.76 5.42; Ir 5.31 2.08 -0.95; O 4.24 -0.58 3.96; Ir 5.38 -2.15 -0.91; Ir 2.34 2.08 -5.08; O -5.73 0.41 1.67; Ir 2.34 -2.17 -5.08; Al -5.47 2.23 1.19; O 4.62 2.99 2.52; Ir 5.33 -0.03 -3.00; O 1.00 1.63 5.91; Al -5.13 2.08 -2.94; Al -5.14 -2.13 -2.94; O -1.59 2.08 5.73; Al 3.82 -0.04 -5.04; Ir -3.66 4.22 -2.97; Si -3.10 1.83 5.27; Ir -4.98 4.25 -0.43; O -1.53 -2.50 5.88; Ir -3.64 2.08 -5.06; Ir -3.63 -2.15 -5.05; Al 0.83 4.19 -5.01; O -5.41 2.82 2.80; O 4.93 -3.05 3.45; Si -4.40 3.83 3.49; Al 6.78 0.02 -0.82; Al -2.13 4.20 -4.98; Si 4.66 -1.99 4.65; O 3.47 2.39 5.43; O -3.70 3.26 4.81; Si -0.36 1.83 6.75; Ir -6.63 2.07 -0.96; Ir -6.63 -2.19 -0.88; O 3.46 -2.53 5.59; O -5.78 -0.69 4.11; Si 2.08 -2.31 6.42; Ir -0.66 -0.03 -7.12; O -5.13 -3.23 3.78; O -4.00 -1.77 5.66; Al -5.12 -0.04 -5.00; Ir -6.66 -0.04 -2.96; Al 6.87 -2.18 1.11; Si -6.69 -0.10 2.93; Ir 5.33 4.20 -2.99; Ir 2.34 -0.06 -7.15; Al 0.85 2.09 -7.18; Si -5.37 -2.05 4.87; Al 0.84 -2.16 -7.19; Al 3.84 4.19 -5.04; Si 5.70 4.10 2.92; Ir 5.33 2.07 -5.08; Si -2.90 -2.29 6.70; O -0.70 0.51 7.61; Ir 5.34 -2.16 -5.09; O 7.23 -1.20 2.44; Al 6.83 2.10 -2.97; Al 6.85 -2.17 -2.91; Al -2.13 -2.14 -7.15; O -4.07 1.36 6.47; Al -2.15 2.09 -7.17; O 6.59 -3.91 1.59; Al 6.88 4.02 -0.27; Ir -3.63 -0.03 -7.11; O 2.27 -1.22 7.60; Si 4.62 1.83 6.43; O 1.67 -3.72 7.09; O 4.22 0.39 7.04; Ir -0.65 4.19 -7.12; Al -5.15 4.20 -5.01; O 5.99 -1.77 5.52; O -0.24 3.10 7.74; O -2.72 -1.18 7.84; Ir -6.61 4.20 -2.97; O -7.54 1.15 3.50; Al 3.82 2.08 -7.20; Al 3.85 -2.15 -7.20; O 6.03 1.66 5.68; Al 6.83 -0.04 -5.03; Ir -6.64 2.06 -5.07; Ir -6.64 -2.15 -5.07; Ir 2.34 4.20 -7.16; O 6.73 3.61 4.06; Si -1.79 -0.12 8.62; O -6.41 2.40 5.55; Si 7.20 2.20 4.70; Si 3.29 -0.15 8.25; Ir 5.32 -0.03 -7.16; O -3.40 -3.65 7.43; Si -5.55 1.89 6.82; Ir -3.65 4.20 -7.12; Al -5.14 2.08 -7.16; Al -5.14 -2.14 -7.17; O -6.49 -2.49 5.94; Al 0.83 -0.03 -9.21; O 2.50 1.09 8.88; Si 0.81 -4.29 8.34; Al 6.85 4.20 -5.02; O 4.77 2.87 7.67; Ir -0.66 2.11 -9.23; Ir -0.64 -2.16 -9.24; Al -2.13 -0.05 -9.28; O 0.00 -3.07 9.01; O -2.77 1.01 9.23; Ir -6.64 -0.04 -7.13; Ir 2.36 2.07 -9.24; O -6.31 0.62 7.44; Ir 2.34 -2.17 -9.27; Ir 5.34 4.18 -7.16; Si 7.03 -2.35 6.61; O -1.06 -0.85 9.84; O -5.40 3.09 7.89; Al 3.84 -0.06 -9.35; Ir -3.63 -2.13 -9.19; Al 6.83 2.08 -7.19; Al 6.82 -2.15 -7.18; Ir -3.65 2.08 -9.24; O 1.73 3.46 9.45; Al 0.86 4.16 -9.34; O 4.15 -0.83 9.42; Al -2.16 4.21 -9.20; O 6.57 -3.81 7.12; Si 1.89 1.98 10.07; Si -4.40 -4.30 8.53; Al -5.14 -0.03 -9.20; Si -0.63 -2.33 10.29; Ir -6.64 4.20 -7.13; O 4.70 -3.30 8.92; O 0.51 1.35 10.56; O 7.07 -1.38 7.91; O -3.49 3.46 9.67; Ir 5.32 -2.15 -9.25; Ir 5.33 2.06 -9.28; Al 3.86 4.19 -9.29; Si 5.65 -4.42 8.30; Si -3.05 2.10 10.37; O -5.35 -3.18 9.21; Si -7.11 -0.15 8.59; Ir -0.59 0.16 -11.21; Si 4.37 -2.26 10.13; Al -5.13 4.18 -9.23; O -6.04 -0.69 9.69; Ir 2.18 0.17 -11.23; O -1.86 -3.17 10.89; Al 6.84 -0.06 -9.26; Ir -6.64 2.09 -9.22; Ir -6.65 -2.16 -9.23; O 6.85 0.86 9.32; Al 0.86 -2.27 -11.40; O 3.13 -2.77 10.99; O 0.39 -2.16 11.57; O -1.80 2.05 11.47; Ir -3.71 0.08 -11.21; Al -2.24 2.08 -11.47; O 2.84 2.06 11.41; Si -5.57 -2.08 10.35; Ir -0.79 4.36 -11.22; O 6.61 3.48 9.48; O -4.21 -1.92 11.23; Al -0.08 1.30 12.18; Al 6.84 4.20 -9.26; Ir 2.45 4.27 -11.28; O -4.17 1.65 11.49; Al 3.87 2.00 -11.59; Al 3.78 -2.05 -11.66; Ir 5.44 0.02 -11.28; Si 6.81 2.12 10.32; Al -2.41 -1.95 -12.17; Ir -3.61 4.44 -11.19; Al -5.17 -2.12 -11.35; O 5.63 -2.09 11.17; O 5.63 1.87 11.41; Ir -6.56 0.20 -11.21; Ir 5.45 4.44 -11.24; O -6.78 2.22 11.20; Al -5.20 2.24 -12.01; Al 6.79 2.12 -11.43; O -6.68 -2.54 11.49; Ir -6.61 4.31 -11.21; Al 7.07 -2.06 -12.00"}, "notes_on_the_results": {"doubts": ["In r²SCAN, at the interface, the cell without the guest is magnetic, which may be an artefact."]}, "run_times": ["relaxations with the learned potential PET-MAD, which propose the guest's sites, 3 runs (128 to 228 atoms): 76 to 1,086 s each on 16 vCPUs (AMD EPYC, Intel Xeon).", "r²SCAN relaxation, 3 runs (128 atoms): 102 to 263 s each on 8 vCPUs (AMD EPYC).", "r²SCAN single point, with a search for lower electronic states, in the DFT code (128 atoms): 34 s on one H200.", "r²SCAN single point, with a search for lower electronic states, in the DFT code, 2 runs (128 atoms): 296 to 322 s each on 16 vCPUs (AMD EPYC).", "PBEsol stresses of the perfect crystal, for its lattice, in the DFT code (2 atoms): 8 s on 16 vCPUs (AMD EPYC).", "PBEsol single point, with a search for lower electronic states, in the DFT code, 2 runs (128 atoms): 125 to 143 s each on 16 vCPUs (AMD EPYC, Intel Xeon).", "RPBE stresses of the perfect crystal, for its lattice, in the DFT code (2 atoms): 8 s on 16 vCPUs (AMD EPYC).", "RPBE single point, with a search for lower electronic states, in the DFT code (128 atoms): 207 s on 16 vCPUs (Intel Xeon).", "RPBE single point, with a search for lower electronic states, in the DFT code (128 atoms): 27 s on one H200.", "r²SCAN relaxation, 9 runs (228 to 432 atoms): 23 to 37 s each on one H100.", "r²SCAN relaxation, 17 runs (228 atoms): 291 to 2,653 s each on 16 vCPUs (AMD EPYC, Intel Xeon, Intel Xeon 6975P-C, Intel Xeon Platinum 8488C).", "r²SCAN single point, with a search for lower electronic states, in the DFT code, 7 runs (128 to 432 atoms): 36 to 336 s each on one H100.", "r²SCAN single point, with a search for lower electronic states, in the DFT code, 6 runs (228 atoms): 682 to 1,361 s each on 32 vCPUs (AMD EPYC, Intel Xeon).", "PBEsol single point, with a search for lower electronic states, in the DFT code, 5 runs (228 atoms): 29 to 55 s each on one H100.", "RPBE single point, with a search for lower electronic states, in the DFT code, 5 runs (228 atoms): 30 to 63 s each on one H100."]}